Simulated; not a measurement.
{"formula": "Mg2Mn3ScS8", "space_group": "C2/m", "property": "orbital make-up of the electronic states", "method": {"name": "r²SCAN, with Löwdin's projections of the states", "program": "our DFT code", "known_error": "In our tests on 61 crystals, our DFT code and VASP agreed within 0.05 eV on a centre and 1 point on a share nine times in ten, but another choice of orbitals often changes a share by 10 to 60% of itself, and typically moves a centre by 0.1 eV, or by 0.3 for an early metal's d and 0.7 for a metal's p."}, "notes": ["Our DFT code projects the states on free atoms' orbitals, made orthogonal by Löwdin's method, and our own script averages over energy, so counts and shares are approximate.", "A shell's centre is the mean energy of the middle 80% of its filled states, over all its element's atoms, and its marks are the means around their 10% and 90% points. Its count includes its share of the bonds, so a formally empty shell has one too.", "Energies are from the Fermi level, and states are counted down to −12 eV, or −17 for Sc 3d and S 3p. A shell may have gaps between its marks, so its centre is a mean and needn't be a level. Weight in a distant band can pull a mark far out, and the centre too.", "Densities of states are of both spins, and are converged to about 5%, except beside narrow peaks and in dips. Those at the Fermi level are averaged over about 0.1 eV, so beside a steep edge they take in its tail.", "The rest of the states lies in shells that aren't named, such as most elements' outer s, or in no orbital, as between the atoms. Most metals' empty p shells aren't projected on, so their neighbours' counts and shares take in part of that weight.", "The d shell of Sc is wide enough to take in part of the neighbours' states, so its weight in the filled states and at the Fermi level can be too high.", "The remaining notes are on the crystal's structure and ground state.", "r²SCAN can give a metal moments that are too large, or that the real one lacks, and can choose the wrong order."], "caution": "The crystal's structure or ground state is in some doubt; see the notes after the results.", "values": {"filled_shells": {"Mn 3d": {"electrons_per_atom": 5.2, "centre_eV": -3.44, "lower_mark_eV": -4.8, "upper_mark_eV": -1.5}, "Sc 3d": {"electrons_per_atom": 1.6, "centre_eV": null, "lower_mark_eV": null, "upper_mark_eV": -1.8}, "S 3p": {"electrons_per_atom": 5.0, "centre_eV": -3.13, "lower_mark_eV": -5.0, "upper_mark_eV": -1.3}}, "states_at_the_fermi_level_per_eV_per_atom": 0.19, "mean_states_per_eV_per_atom_in_ranges_from_the_fermi_level": {"−1.5 to 0 eV": 0.31, "−0.3 to 0 eV": 0.25, "0 to 0.3 eV": 0.14, "0 to 1.5 eV": 0.17}, "shares_at_the_fermi_level_percent": {"S 3p": 59, "Mn 3d": 33, "Sc 3d": 2, "the rest": 5}, "states_at_the_fermi_level_per_eV_per_atom_of_its_element": {"Mn 3d": 0.29, "Sc 3d": 0.055, "S 3p": 0.19}}, "structure": {"cell": {"a": 12.43, "b": 7.504, "c": 7.506, "beta": 127.13}, "sites": [["Mg", "4i", 0.376, 0, 0.6318], ["Mn", "2a", 0, 0, 0], ["Mn", "4e", 0.25, 0.25, 0], ["Sc", "2c", 0, 0, 0.5], ["S", "4i", 0.2367, 0, 0.2243], ["S", "4i", 0.2551, 0, 0.7937], ["S", "8j", 0.0114, 0.2298, 0.7651]], "relaxed_in": "r²SCAN", "starting_structure": "a calculated one from the Alexandria database"}, "ground_state": {"method": "r²SCAN", "program": "our DFT code", "energy_above_hull_meV_per_atom": 64, "magnetic_order": "ferrimagnetic"}, "notes_on_the_results": {"notes": ["Part of Sc 3d lies far down, among the s bands, which pull its lower mark down to −10.7 eV, and can pull its centre too, which comes out at −3.66 eV, so neither is given as a value.", "Within 1.5 eV of the Fermi level the density of states, per eV and atom and averaged over about 0.1 eV, is highest (0.55) at −1.30 eV. Within 1.5 eV of the Fermi level it is lowest (0.003) at +1.15 eV.", "The remaining notes are on the crystal's structure and ground state.", "The crystal's relaxation began in space group R-3m with 14 atoms in the primitive cell, and didn't keep that symmetry.", "Against the structure on which the magnetic orders were first compared, the lowest one's relaxation strains the crystal by up to 4.7% and shifts atoms by up to 0.12 Å.", "The ground state's bands, in r²SCAN, touch or overlap only slightly, and that functional can close a real gap."]}, "run_times": {"this_property": ["Our DFT code, r²SCAN single point with density of states (14 atoms, 7×7×7 k-mesh, 13×13×13 k-mesh for the density of states, spin-polarised): 2.5 min on 16 vCPUs (AMD EPYC)."]}}